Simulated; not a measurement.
{"kind": "a ferroelectric domain wall's energy and its barrier to moving", "material": "MgSe", "phase": "wurtzite (P6₃mc), whose non-polar parent has flat hexagonal layers. That phase is assumed, and needn't be the stable one, nor switch in practice", "condition": "a bulk crystal strained across its polar axis, by +3% in both directions, with c relaxed, as in a film", "wall": "180° wall on (11-20), the armchair inversion boundary", "method": "Plane-wave PAW DFT at 0 K, with no applied field and no zero-point energy, in our DFT code, whose builds are named with the runs below. The main method is r²SCAN+rVV10, on whose forces the structures were relaxed. The periodic cell has 60 sites and two walls, and is 33 Å long. Its first two vectors are the single domain's, and its third was free, under that domain's own stress, so that the energies are enthalpies. The two domains were joined at a plane and relaxed, from 3 starts. The learned potential PET-MAD then relaxed 15 shaken or shifted copies of one wall, and DFT tried 1 of the other forms that it found. The step is a climbing elastic band of 7 images, on which one wall moves by 2.17 Å to its next like place, everywhere at once. PET-MAD relaxed 4 starting paths, and DFT 1 of them, with steps that the potential proposed. All that was done again in r²SCAN and PBEsol, each from its own relaxed crystal. The values in LDA and HSE06 are single points on the main method's structures, stretched to each one's own lattice, which tend to agree better than separate relaxations would. Our DFT code's energies are on a 3×3×1 k-mesh through Γ, where the relaxations had it shifted, at a cutoff of 450 eV (300 in HSE06). Its search for lower electronic states was on for each of those points, which were closed shells, without spin. A real wall moves far more easily, by small nuclei and with the help of heat.", "numerical_checks": "In a few early wurtzites and PbTiO₃, VASP's wall energies and barriers on the same structures lay within 3% of these. In 19 walls a search three times as wide changed no energy by over 0.1%, and lowered no barrier by over 3.4 mJ/m² (7%). In short cells of 17 wurtzites and PbTiO₃ the RPA's wall energies lay 3 to 14% over r²SCAN's, and its barriers within 9%. In AgI, CuI and CuBr its energies were 25 to 290% higher, and its barriers up to 41%. In nine fluorites its energies lay within 3%, but for the Pbca wall's, which were about 10 mJ/m² (35 to 71%) lower, and its barriers were up to 54% higher. In longer cells GaN's values moved by under 1%, and the energy and barrier of PbTiO₃'s 90° wall by 1.5 and 11%.", "series": ["The 180° wall on (11-20), the armchair inversion boundary, in bulk MgSe that is strained across its polar axis, changing the biaxial strain"], "lab_check": "No measured barrier or binding energy was found, nor any directly measured wall energy, so those are unchecked. The main method met five of six marks on walls' structure and gap, which were set beforehand. At GaN's (10-10) wall one domain's Ga layers lie 7.5 pm along c from the other's N layers, against a measured 8 ± 1 (7% less), and the wall expands by 4.7 pm, against 0 ± 4, which is the miss (1.7% of the planes' spacing; Labat et al., doi:10.1021/acsnano.5b03857). That plane is lower than (11-20), as is seen. The gap there is unchanged within 0.4%, where luminescence suggests a fall of 0.55% (arXiv:1607.04036). That met its mark only barely, so small changes of a gap shouldn't be trusted. In GaN with 31% Sc, the steps between facing columns are 2% larger for the metals, and 15% smaller for N, than those imaged in a film that its authors modelled at that share (arXiv:2312.08645).", "wall_energy_mJ_per_m2": {"r²SCAN+rVV10": 71.0, "r²SCAN": 64.9, "PBEsol": 62.0, "LDA": 69.5, "HSE06": 60.8}, "barrier_to_one_step_mJ_per_m2": {"r²SCAN+rVV10": 67.4, "r²SCAN": 68.9, "PBEsol": 57.3, "LDA": 60.8, "HSE06": 66.7}, "agreement": "The methods agree on the sign of the wall's energy, and span 14% of the largest value. The methods agree on the sign of the barrier, and span 17% of the largest value.", "frame": "The wall lies in the xy plane, with the domain A above it and B below, and a step moves it upwards, so that B grows. From the non-polar parent, A's cations are shifted against its anions towards +x, and B's towards −x, and at a 90° wall both towards +z as well. A row is a line of atoms along x.", "in_r²SCAN+rVV10": {"single_domain": {"lattice_Å": {"a": 4.335, "c": 6.586}, "tensile_stress_GPa": {"a": 2.3, "c": 0.0}, "change_of_polarisation_as_the_wall_passes_by_Berry_phases_µC_per_cm2": 89.6}, "expansion_across_the_wall_pm": 8, "offset_of_A's_cation_lattice_from_B's_along_x_and_y_pm": [101, 0], "rows_across_the_wall": {"columns": "element, height above the wall (Å), shift along x (Å) from the middle of its three anions in the basal plane and the two along c", "rows": ["Mg -7.6 -0.709", "Mg -7.6 -0.709", "Mg -5.4 -0.711", "Mg -5.4 -0.711", "Mg -3.3 -0.704", "Mg -3.3 -0.704", "Mg -1.1 -0.619", "Mg -1.1 -0.619", "Mg 1.1 0.619", "Mg 1.1 0.619", "Mg 3.3 0.704", "Mg 3.3 0.704", "Mg 5.4 0.711", "Mg 5.4 0.711", "Mg 7.6 0.710", "Mg 7.6 0.710"]}, "bonds_and_charges": {"about": "An ion's neighbours are the counter-ions within 1.27 times the mean of its three shortest bonds.", "in_a_domain": {"Mg": {"ions_by_number_of_neighbours": {"4": 2}, "shortest_mean_longest_bond_Å": [2.583, 2.597, 2.602], "least_and_most_Bader_charge": [1.66, 1.66]}, "Se": {"least_and_most_Bader_charge": [-1.66, -1.65]}}, "within_2.9_Å_of_the_wall": {"Mg": {"ions_by_number_of_neighbours": {"4": 4}, "shortest_mean_longest_bond_Å": [2.583, 2.6, 2.611], "least_and_most_Bader_charge": [1.66, 1.66]}, "Se": {"least_and_most_Bader_charge": [-1.66, -1.66]}}, "the_same_at_the_top_of_the_step": {"Mg": {"ions_by_number_of_neighbours": {"4": 6}, "shortest_mean_longest_bond_Å": [2.562, 2.62, 3.242], "least_and_most_Bader_charge": [1.66, 1.66]}, "Se": {"least_and_most_Bader_charge": [-1.66, -1.65]}}}, "step": {"wall's_area_in_the_cell_Å2": 49.4, "images'_energies_meV": [0, 90, 207, 160, 95, 160, 207, 90, 0], "share_of_the_step's_dipole_by_formal_charges": [0.0, 0.11, 0.28, 0.39, 0.5, 0.61, 0.72, 0.89, 1.0], "furthest_move": "Mg, by 1.00 Å", "order": "The cell's 2 moving rows go one after another.", "field_that_would_tilt_every_image_below_the_start_to_first_order_MV_per_cm": 14.0}}, "in_r²SCAN": {"lattice_Å": {"a": 4.349, "c": 6.617}, "tensile_stress_GPa": {"a": 2.3, "c": 0.0}, "change_of_polarisation_as_the_wall_passes_by_Berry_phases_µC_per_cm2": 89.7}, "in_PBEsol": {"lattice_Å": {"a": 4.347, "c": 6.546}, "tensile_stress_GPa": {"a": 1.9, "c": 0.0}, "change_of_polarisation_as_the_wall_passes_by_Berry_phases_µC_per_cm2": 87.7}, "band_edges": {"about": "On the k-mesh, with the potentials lined up in the middles of the domains.", "r²SCAN+rVV10": {"gap_of_a_single_domain_eV": 2.962, "gap_of_the_cell_with_walls_eV": 2.921, "shifts_of_its_valence_and_conduction_edges_eV": [0.05, 0.0]}, "HSE06": {"gap_of_a_single_domain_eV": 3.242, "gap_of_the_cell_with_walls_eV": 3.204, "shifts_of_its_valence_and_conduction_edges_eV": [0.05, 0.01]}}, "structure_in_r²SCAN+rVV10": {"about": "The atoms within 5.5 Å of the plane where the domains were joined, in Å.", "cell": [[6.586, 0.0, 0.0], [0.0, 7.508, 0.0], [0.0, 3.754, 32.662]], "atoms": ["Mg -0.440 2.383 -5.454", "Mg 2.853 4.876 -5.454", "Se 0.270 4.885 -5.449", "Se 3.563 2.374 -5.449", "Mg -0.437 6.143 -3.281", "Mg 2.856 1.116 -3.281", "Se 0.274 1.133 -3.288", "Se 3.567 6.126 -3.288", "Mg -0.439 2.405 -1.141", "Mg 2.854 4.855 -1.141", "Se 0.244 4.896 -1.112", "Se 3.537 2.364 -1.112", "Mg 0.575 6.159 1.149", "Mg 3.868 1.101 1.149", "Se -0.108 1.142 1.121", "Se 3.185 6.118 1.121", "Mg 0.573 2.389 3.289", "Mg 3.866 4.871 3.289", "Se -0.138 4.888 3.297", "Se 3.155 2.373 3.297", "Mg 0.576 6.137 5.464", "Mg 3.869 1.123 5.464", "Se -0.134 1.131 5.457", "Se 3.159 6.129 5.457"]}, "run_times": ["r²SCAN+rVV10 relaxation of the unit cell in our DFT code, with starts or steps proposed by the learned potential PET-MAD, and its Berry phases, 2 runs (4 atoms): 28 to 45 s each on 8 vCPUs (AMD EPYC).", "r²SCAN+rVV10 relaxations and elastic bands of a clean wall in our DFT code, with starts or steps proposed by the learned potential PET-MAD (60 atoms): 503 s on 16 vCPUs (AMD EPYC).", "r²SCAN+rVV10 single points in our DFT code, with a search for lower electronic states (60 atoms): 161 s on 16 vCPUs (Intel Xeon).", "LDA relaxation of the unit cell in our DFT code, with starts or steps proposed by the learned potential PET-MAD, and its Berry phases, 2 runs (4 atoms): 39 to 45 s each on 8 vCPUs (AMD EPYC, Intel Xeon).", "LDA single points in our DFT code, with a search for lower electronic states (60 atoms): 63 s on 16 vCPUs (Intel Xeon).", "HSE06 relaxation of the unit cell in our DFT code, with starts or steps proposed by the learned potential PET-MAD, 2 runs (4 atoms): 22 to 87 s each on 8 vCPUs (AMD EPYC, Intel Xeon).", "HSE06 single points in our DFT code, with a search for lower electronic states (60 atoms): 2,093 s on 16 vCPUs (Intel Xeon Platinum 8259CL).", "r²SCAN relaxation of the unit cell in our DFT code, with starts or steps proposed by the learned potential PET-MAD, and its Berry phases, 2 runs (4 atoms): 65 to 87 s each on 8 vCPUs (Intel Xeon).", "r²SCAN relaxations and elastic bands of a clean wall in our DFT code, with starts or steps proposed by the learned potential PET-MAD (60 atoms): 766 s on 16 vCPUs (AMD EPYC).", "r²SCAN single points in our DFT code, with a search for lower electronic states (60 atoms): 73 s on 16 vCPUs (AMD EPYC).", "PBEsol relaxation of the unit cell in our DFT code, with starts or steps proposed by the learned potential PET-MAD, and its Berry phases, 2 runs (4 atoms): 35 to 66 s each on 8 vCPUs (AMD EPYC, Intel Xeon).", "PBEsol relaxations and elastic bands of a clean wall in our DFT code, with starts or steps proposed by the learned potential PET-MAD (60 atoms): 1,583 s on 16 vCPUs (Intel Xeon).", "PBEsol single points in our DFT code, with a search for lower electronic states (60 atoms): 48 s on 16 vCPUs (AMD EPYC)."]}